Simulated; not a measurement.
{"formula": "CdScIO6", "space_group": "P-31c", "property": "refractive index and optical absorption", "method": {"name": "r²SCAN by independent particles, moved to HSE06's gap, without excitons, local fields, phonons or spin–orbit coupling", "program": "dft", "known_error": "In our tests on 54 crystals with direct gaps over 1.2 eV, it missed the refractive index measured below the gap by 3% on average, while Abbe numbers were about a quarter too high, and absorption near the edge was often only half the measured."}, "notes": ["If p, d or f levels of I form a band edge, spin–orbit coupling mixes them, which can brighten a weak or forbidden transition, though not one that parity forbids, and can shrink the spread between polarisations.", "The onsets share the error of HSE06's gap. In our tests on 31 oxides and halides of Zn, Cd, Ga, In, Ge, Sn or Sb, HSE06's gap was nearly always narrower than the measured one, by 0.55 eV on average.", "The remaining notes are on the crystal's structure and ground state.", "The gap in r²SCAN is typically 20 to 30% too narrow, by our tests."], "values": {"refractive_index_at_long_wavelengths": 1.93, "electronic_permittivity": 3.73, "refractive_index_at_589_nm": 1.97, "refractive_index_at_589_nm_by_polarisation": {"across c": 2.0, "along c": 1.91}, "birefringence_at_long_wavelengths": 0.087, "birefringence_at_589_nm": 0.091, "abbe_number": 34, "onset_of_direct_absorption_at_1_per_μm_eV": 4.22, "onset_above_band_gap_eV": 0.56, "onset_of_direct_absorption_at_10_per_μm_eV": 4.98, "direct_absorption_at_589_nm_per_μm": 0, "efficiency_of_an_ideal_solar_cell_0.5_μm_thick_by_direct_absorption_percent": 0.0}, "structure": {"cell": {"a": 5.312, "c": 9.403}, "sites": [["Cd", "2b", 0, 0, 0], ["Sc", "2c", "1/3", "2/3", 0.25], ["I", "2d", "2/3", "1/3", 0.25], ["O", "12i", 0.0315, 0.3811, 0.6382]], "relaxed_in": "r²SCAN", "starting_structure": "a calculated one from the Alexandria database"}, "ground_state": {"method": "r²SCAN", "program": "dft", "energy_above_hull_meV_per_atom": 0, "magnetic_order": "none"}, "notes_on_the_results": {"notes": ["Every transition is moved up by 1.17 eV, which makes the least direct gap 3.95 eV, as in HSE06. The band gap in HSE06 is 3.66 eV, and without phonons nothing is absorbed between the two.", "The transition across r²SCAN's least direct gap, at Γ, is forbidden or nearly so: its Kane energy 2|p|²/m is under 0.01 eV. The first transition at that point whose mean Kane energy is 1 eV or more lies 0.87 eV higher.", "Some polarisation reaches 1 per μm at 4.14 eV, and at 4.67 eV all of them do, a spread of 0.53 eV. By axis, it is first reached at 4.67 eV across c and 4.14 eV along c.", "Up to 11 eV, the mean ε₂, smoothed by 0.1 eV, has peaks of 2.4 at 5.6 eV, 3.8 at 8.3 eV and 5.7 at 10.7 eV."]}, "run_times": {"this_property": ["HSE06 single point with band energies (18 atoms, 48 k-points, bands at 2 k-points): 29 s on 16 vCPUs (Intel Xeon).", "r²SCAN single point with independent-particle optics (18 atoms, 75 k-points, 146 bands, k·p interpolation between the k-points): 55 s on 4 vCPUs (Intel Xeon).", "r²SCAN single point with independent-particle optics (18 atoms, 75 k-points, 1 k-point for the optics, 38 empty bands): 15 s on 4 vCPUs (Intel Xeon).", "Together these used 12 vCPU-minutes."]}}